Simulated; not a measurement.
{"formula": "Y3Rh2Ir", "space_group": "P4/mmm", "property": "magnetic moments under pressure", "method": {"name": "r²SCAN, from cells of slightly less and more volume with the shape and atoms relaxed, at 0 K", "program": "dft", "known_error": "In our tests of r²SCAN on three strongly magnetic metals, the net moment's fall with pressure was within 12% of the measured one in two of them, but three times too small in YFe₂, and in 29 crystals whose d ln m/d ln V was 1 or more, another meta-GGA found no magnetic order in half, and typically differed by a factor of two in the rest."}, "notes": ["The values leave out spin–orbit coupling."], "caution": "Some of these results are doubtful; see the notes after them.", "structure": {"cell": {"a": 3.408, "c": 10.31}, "sites": [["Y", "1a", 0, 0, 0], ["Y", "2g", 0, 0, 0.3344], ["Rh", "2h", 0.5, 0.5, 0.1651], ["Ir", "1d", 0.5, 0.5, 0.5]], "relaxed_in": "r²SCAN", "starting_structure": "a calculated one from the Alexandria database"}, "values": {"log_moment_slope_with_log_volume": 4.34, "hydrostatic_bulk_modulus_GPa": 123}, "ground_state": {"method": "r²SCAN", "program": "dft", "energy_above_hull_meV_per_atom": 11, "magnetic_order": "ferromagnetic", "kind_of_order_is_decided_in_this_method": false}, "notes_on_the_results": {"notes": ["With 2% less and more volume (steps of 0.02 in ln V), and the shape and atoms relaxed, in the same magnetic order, the pressure changes by +2.56 and −2.35 GPa, which is a bulk modulus of 123 GPa. Each 1% of volume changes a by 0.33% and c by 0.33%.", "The integral of the spin density's size, which is 0.07 μB per atom, changes by −8.58% when squeezed and by +8.80% when stretched, so d ln m/d ln V is 4.34. The net moment changes by −0.012 and +0.011 μB per formula unit.", "Its elastic constants didn't settle whether the structure is mechanically stable, and these results are for it with its symmetry kept.", "The remaining notes are on the crystal's structure and ground state.", "The crystal lies 11 meV per atom above another structure of this formula, one from Alexandria in space group P-3m1.", "The magnetic order is undecided, since the lowest states are too close to rank with confidence. DFT often gives a metal weak moments that the real one lacks, so this one's may not be real."]}, "run_times": {"this_property": ["r²SCAN relaxation in a fixed cell, 5 runs (6 atoms, 726 k-points, spin-polarised, 2 steps): 13 to 28 s each on 16 vCPUs, summing to 1.8 min."]}}